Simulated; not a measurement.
{"formula": "CuMn2GeS4", "space_group": "I-42m", "property": "magnetic ground state among collinear orders", "method": {"name": "r²SCAN", "program": "dft", "known_error": "On metals of V to Ni other than oxides and halides in our tests, it told rightly whether a magnet has a net moment or is an antiferromagnet in 82 of 96, made strong magnets' net moments 14% too large on average, and gave moments to 13 of 22 that have no magnetic order. Its competing phases and elements may have used any of our builds. Put on one zero, their energies agreed within 0.13 meV per atom in nine of ten, but about one magnetic run in fifty ended in another state."}, "notes": ["The moments are spins alone, and a site's is that within a sphere whose radius is about 0.4 of its atom's shortest bond.", "Moments that are too large can reverse the polarisation's sign, as they do in iron.", "In our tests r²SCAN made most magnetic metals' net moments too large, a few by over half. A weak moment can be several times too large, and even a large one may not be real."], "caution": "Some of these results are doubtful; see the notes after them.", "values": {"magnetic_order": "ferromagnetic", "kind_of_order_is_decided_in_this_method": false, "net_moment_μB_per_formula_unit": 9.01, "magnetisation_T": 0.63, "site_moments_μB": {"Mn": 4.12, "Ge": -0.09, "S": -0.03}, "list_of_orders": [{"order": "parallel spins", "energy_meV_per_magnetic_atom": 0}, {"order": "spins opposed in all of the Mn–Mn pairs at 3.86 Å and all at 5.55 Å", "energy_meV_per_magnetic_atom": 4.3}, {"order": "spins opposed in all of the Mn–Mn pairs at 3.86 Å and none at 5.55 Å", "energy_meV_per_magnetic_atom": 7.9}, {"order": "spins opposed in 1/4 of the Mn–Mn pairs at 3.86 Å and none at 5.55 Å", "energy_meV_per_magnetic_atom": 14.5}]}, "structure": {"cell": {"a": 5.459, "c": 11.101}, "sites": [["Cu", "2a", 0, 0, 0], ["Mn", "4d", 0, 0.5, 0.25], ["Ge", "2b", 0, 0, 0.5], ["S", "8i", 0.2435, 0.2435, 0.1219]], "relaxed_in": "r²SCAN", "starting_structure": "a calculated one from the Open Quantum Materials Database"}, "ground_state": {"method": "r²SCAN", "program": "dft", "energy_above_hull_meV_per_atom": 105}, "notes_on_the_results": {"notes": ["By their coarse meshes of k-points, the list's energies can be several meV off.", "The polarisation is averaged over about 0.1 eV, and is negative since it favours the minority spin.", "The magnetic order is undecided, since the lowest states are too close to rank with confidence. One of them has opposed spins and no net moment, and the values are for another.", "This is the lowest state found from eight collinear starts. The list's distances and energies, per Mn, are from rougher runs with fewer k-points, on the structure relaxed from parallel spins. With the two compared states relaxed and with the full k-points, the best other state lies within 0.1 meV per Mn of it. The list leaves out further states, from +31 up.", "The minority spin has a gap of 0.63 eV, with the Fermi level within 0.05 eV of its lower edge.", "The ground state's bands, in r²SCAN, touch or overlap only slightly, and that functional can close a real gap."]}}